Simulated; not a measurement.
{"formula": "In3GaBi4", "space_group": "P-43m", "property": "optical response and colour of a metal", "method": {"name": "r²SCAN+rVV10", "program": "dft", "known_error": "In our tests on 21 metals, its reflectance near 633 nm missed the measured one by 4 percentage points in the median, but by 19 to 28 in copper, TiN and AuAl₂, and in an earlier test by 38 in VN."}, "notes": ["The spectrum is that of independent particles, without local fields or spin–orbit coupling. The free electrons' damping isn't calculated, but taken as 0.1 eV. The transitions between bands are smeared by 0.1 eV, and their lifetimes, which would smooth peaks and dips, are left out.", "A reflectance is a flat surface's at normal incidence, and the colour is that of its mirror reflection in daylight. They and ε are means over polarisations. The film is free-standing and has that mean ε, and the sunlight is AM1.5G. The sphere is far smaller than the wavelength, and a value for a range is a mean over photon energy. The dip is the lowest clear local minimum from 390 to 750 nm, and its place is only rough.", "The lowest plasmon is taken as the first energy at which ε₁ rises through zero with an ε₂ under 2, or under 5 if that zero is sharp. The strongest peak of energy loss can lie far higher. Over 8 eV ε₁ often grazes zero, so the plasmon can be many eV wide, and another zero could have counted. Its energy hasn't been tested against measurement."], "caution": "The crystal's structure or ground state is in some doubt; see the notes after the results.", "values": {"unscreened_plasma_energy_of_free_electrons_eV": 3.42, "lowest_plasmon_eV": 12.16, "interband_onset_eV": null, "reflectance_percent": {"450 nm": 49, "550 nm": 55, "633 nm": 58, "650 nm": 59}, "permittivity_at_633_nm": {"ε1": 1.2, "ε2": 28}, "dip_in_reflectance": {"wavelength_nm": 460, "reflectance_percent": 49}, "interband_ε2": {"0.5 eV": 20, "0.75 eV": 21, "1 eV": 15, "1.25 eV": 15, "1.5 eV": 24, "2 eV": 26, "3 eV": 27, "5 eV": 5.6}, "colour_CIELAB": {"L*": 79, "a*": 1, "b*": 4, "C*": 4}, "sunlight_absorbed_by_an_opaque_piece_percent": 46, "daylight_through_a_10_nm_film_percent": 19, "absorption_of_a_small_sphere_in_water_um2_per_um3": {"400 to 700 nm": 11, "700 to 1350 nm": 3.9}, "mean_interband_ε2_from_800_to_2500_nm": 18}, "structure": {"cell": {"a": 6.372}, "sites": [["In", "3c", 0, 0.5, 0.5], ["Ga", "1b", 0.5, 0.5, 0.5], ["Bi", "4e", 0.2095, 0.2095, 0.2095]], "relaxed_in": "r²SCAN+rVV10", "starting_structure": "a calculated one from the Alexandria database"}, "ground_state": {"method": "r²SCAN+rVV10", "program": "dft", "energy_above_hull_meV_per_atom": 85, "magnetic_order": "none"}, "notes_on_the_results": {"notes": ["The mean ε₁ first rises through zero at 0.83 eV, but with an ε₂ of 21 that is too damped to count as a plasmon. The lowest zero that is sharp, or has little loss, is the plasmon at 12.16 eV.", "Up to 8 eV, the mean ε₂ of the transitions between bands has local peaks of 32 at 1.8 eV and 26 at 3.0 eV. It is already over 1 at 0.3 eV, the lowest energy that is looked at, so no onset is given. A clear window, in which it stays under 1 just above the plasmon, is looked for only where the plasmon lies under 5 eV.", "Between 0.5 and 5 eV, a small sphere of it in water absorbs with its most prominent peak at 2.64 eV, where its cross-section for each volume is 14 μm² per μm³ and ε is 2.4 + 18i. By 5 eV that cross-section has risen further, to 86. The sphere's plasmon needs ε₁ near −3.5 and a small ε₂.", "The remaining notes are on the crystal's structure and ground state.", "Spin–orbit coupling takes the ground state's density of states at the Fermi level from 0.55 to 0.31 per eV per atom. So large a change may come from a sharp peak, and is then unreliable."]}, "run_times": {"this_property": ["r²SCAN+rVV10 single point with independent-particle optics (8 atoms, 256 k-points, 70 empty bands): 6.7 min on 4 vCPUs (AMD EPYC)."]}}